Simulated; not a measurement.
{"formula": "AgBO2", "space_group": "C2/c", "property": "large polarons", "method": {"name": "r²SCAN+rVV10, by Fröhlich's model and Feynman's solution of it, from the band masses, the Born charges and the vibrations at Γ, with the response to a field in r²SCAN", "program": "dft", "known_error": "In our tests on six simple semiconductors and halides, the electrons' coupling lay within 20% of the value that follows from measurements in five (listed by Devreese, arXiv:cond-mat/0004497) and was half of it in CuCl (whose measured phonon we took from memory), and holes, edges of d or f bands and compounds of Pb, Bi or Po weren't tested."}, "notes": ["Masses are in electron masses, at the polar phonons' energy from each band edge, and α is the Fröhlich coupling. The model leaves out short-range forces, which can trap a carrier whatever its α.", "Here k is in the reciprocal vectors of the cell that is given.", "The remaining notes are on the crystal's structure and ground state.", "r²SCAN+rVV10 puts Cu's and Ag's filled d levels too high, so such a compound's gap is typically 0.8 to 1.5 eV too narrow, and can close."], "caution": "The crystal's structure or ground state is in some doubt; see the notes after the results.", "structure": {"cell": {"a": 6.25, "b": 8.13, "c": 4.022, "beta": 110.76}, "sites": [["Ag", "4e", 0, 0.1245, 0.25], ["B", "4e", 0, 0.5022, 0.25], ["O", "8f", 0.1294, 0.4054, 0.5698]], "relaxed_in": "r²SCAN+rVV10", "starting_structure": "a calculated one from the Alexandria database"}, "values": {"electron_frohlich_coupling": 2.23, "electron_polaron_binding_meV": 112, "electron_polaron_mass_m_e": 1.1, "hole_frohlich_coupling": 3.59, "hole_polaron_binding_meV": 185, "hole_polaron_mass_m_e": 4.6, "mean_longitudinal_polar_phonon_meV": 49}, "ground_state": {"method": "r²SCAN+rVV10", "program": "dft", "energy_above_hull_meV_per_atom": 87, "magnetic_order": "none"}, "notes_on_the_results": {"notes": ["ε∞ is 3.59 and ε₀ is 6.93, and 1/ε∞ − 1/ε₀, as a mean over directions, is 0.133. The longitudinal polar modes that screen most lie between 16 and 140 meV. One mean stands for them only roughly.", "Electrons, at Γ: the conductivity mass is 0.70, and α uses ⟨√m⟩² = 0.77. Summed over the polar modes, α is 2.23, and with a mean phonon of 49 meV the length √(ħ/2mω) is 10.1 Å. The polaron is bound by 112 meV, and its mass is 1.1. By direction and band, the masses run from about 0.39 to 1.7 or more, so one mass stands for them only roughly.", "Holes, at a point near k = (0.14, 0, 0.12): the conductivity mass is 2.0, and α uses ⟨√m⟩² = 2.1. Summed over the polar modes, α is 3.59, and with a mean phonon of 49 meV the length √(ħ/2mω) is 6.1 Å. The polaron is bound by 185 meV, and its mass is 4.6.", "The remaining notes are on the crystal's structure and ground state.", "Another structure of this formula, one from the Materials Project in space group Pbcn, lies 85 meV per atom below the crystal."]}, "run_times": {"this_property": ["r²SCAN+rVV10 finite-difference Γ-point phonons with their ground state (8 atoms, 175 k-points): 43 s on 16 vCPUs (Intel Xeon).", "r²SCAN DFPT permittivity and Born charges with their ground state (8 atoms, 175 k-points, further k-points of its own for the field's response): 34 s on 16 vCPUs (Intel Xeon).", "r²SCAN+rVV10 single point with band energies, 2 runs (8 atoms, 96 k-points): 8 s (bands at 1 k-point) and 15 s (bands at 105 k-points) on 4 vCPUs (Intel Xeon).", "r²SCAN+rVV10 single point with band energies (8 atoms, 96 k-points, bands at 197 k-points): 9 s on 16 vCPUs (Intel Xeon).", "Together these used 24 vCPU-minutes."]}}